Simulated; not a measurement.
{"formula": "PrFe2", "space_group": "Fd-3m", "property": "plasma frequency and Fermi velocity", "method": {"name": "r²SCAN", "program": "Our DFT code and BoltzTraP2 26.3.1", "known_error": "In our tests on 28 metals, its plasma frequencies missed the measured ones by 13% in the median and were mostly too high, most of all in the magnets Fe and FeSn, at 1.7 and 2.6 times the measured."}, "notes": ["BoltzTraP2 interpolated the bands from 165 irreducible k-points. The sums over the Fermi surface are at 300 K, without spin–orbit coupling. The plasma frequency is Drude's, unscreened. All electrons are taken to have one mean free path λ, which isn't calculated. Correlations that make electrons heavier are left out.", "These are the figures of the magnetic order that is given, and can change much with that order.", "The remaining notes are on the crystal's structure and ground state.", "A real form can lie above another if it is made at high pressure or temperature. DFT can also misrank two forms, as r²SCAN puts rutile above anatase, and hcp Co above bcc.", "Pr is calculated as trivalent, with its 4f electrons held in the core, so their moment and levels are left out. Its PAW file is pslibrary's, regenerated with an added f projector that was set by agreement with VASP.", "r²SCAN puts the magnetic metals Cr, Fe and Co too low in energy beside many of their compounds, so one that has been made can seem unstable, most of all where that element is among its competing phases.", "r²SCAN can give a metal moments that are too large, or that the real one lacks, and can choose the wrong order."], "caution": "The crystal's structure or ground state is in some doubt; see the notes after the results.", "structure": {"origin_choice": 2, "cell": {"a": 7.542}, "sites": [["Pr", "8a", 0.125, 0.125, 0.125], ["Fe", "16d", 0.5, 0.5, 0.5]], "relaxed_in": "r²SCAN", "starting_structure": "a calculated one from the Materials Project"}, "values": {"plasma_frequency_eV": 3.13, "rms_fermi_velocity_1e5_m_per_s": 2.71, "resistivity_times_mean_free_path_1e-16_ohm_m2": 15.7, "spin_polarisation_of_current_percent": -3}, "ground_state": {"method": "r²SCAN", "program": "our DFT code", "energy_above_hull_meV_per_atom": 221, "magnetic_order_without_4f_moments": "ferromagnetic"}, "notes_on_the_results": {"notes": ["The mean plasma frequency is 2.18 eV for the majority spin and 2.25 eV for the minority spin, which add in squares. In these sums the two spins have 0.12 and 0.79 states per eV and atom, with root-mean-square velocities of 5.18 and 2.09 × 10⁵ m/s. With one relaxation time, the current's spin polarisation is 3%, in favour of the minority spin.", "The remaining notes are on the crystal's structure and ground state.", "Another structure of this formula, one built by analogy with a form of TbFe₂, in space group P6_3/mmc, lies 30 meV per atom below the crystal."]}, "run_times": {"this_property": ["Our DFT code, r²SCAN single point with band energies, 2 runs (6 atoms, 1,024 k-points, spin-polarised): 14 s (bands at 35 k-points) and 16 s (bands at 73 k-points) on 4 vCPUs (AMD EPYC).", "Our DFT code, r²SCAN single point with band energies, 3 runs (6 atoms, 1,024 k-points, spin-polarised): from 9 s (bands at 165 k-points) to 17 s (bands at 320 k-points) on 16 vCPUs (AMD EPYC), summing to 38 s.", "BoltzTraP2, band interpolation and Boltzmann transport, 3 runs (6 atoms, 12 bands): from 7 s (73 irreducible k-points) to 9 s (165 irreducible k-points) on 4 vCPUs (AMD EPYC), summing to 24 s.", "Together these used 14 vCPU-minutes."]}}